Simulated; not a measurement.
{"material": "Al(111) on CaO(001) (rock salt structure)", "family": "metal films on ceramics with which they would react", "design": {"metal": "Al(111)", "substrate": "CaO(001)"}, "interface": "Al(111) on CaO(001) (rock salt structure)", "metal_structure": "fcc", "model": "A clean film on a clean face, at 0 K. It is strained to a common cell with at least six of its atoms to a layer, and never to a smaller one or a multiple of that, even where the two lattices match, so it usually meets the face at many different sites. The work of adhesion is the work to part them, or twice the metal's surface energy if that is less. The contact angle follows from it by the Young–Dupré equation.", "method": "r²SCAN+rVV10 with PAW at 450 eV, in the DFT code. The learned potential PET-MAD searched for the face's reconstruction and the film's placing, and DFT relaxed the lowest that it found, with the ceramic's lower half held and the film's outer layers rigid. There is no dipole correction. Each material's crystal and surface energy, and an insulator's band edges, were calculated once beforehand, and aren't among this design's timed runs.", "check_against_measurements": {"summary": "This method failed its check. On 45 pairs that would react, changes in the work of adhesion were 1.3 J/m² from those of liquid drops, mostly read at second hand, where 0.45 was allowed and predicting none gives 0.94. Under half of the large changes had the right sign. The drops' works were divided by 0.78, for temperature. A real drop lies on the products of its reaction, while this film lies on the unreacted crystal. The angle was not scored, and the height and any barrier are unchecked.", "properties": {}}, "known_limit": "The work to part is the strained film's, while the metal's surface energy is the unstrained one. The contact angle, the cap on the work of adhesion and any interface energy therefore mix the two, and may be biased where the strain changes the film's area by over 5%, as it does in this cell. The size of that bias wasn't calculated.", "caution": "Some of these results are doubtful; see the notes after them.", "work_of_adhesion_J_per_m2": 0.92, "work_to_part_J_per_m2": 0.92, "work_to_part_before_sides_relax_J_per_m2": 1.59, "work_to_part_by_PET_MAD_J_per_m2": 0.87, "given_back_as_sides_relax_J_per_m2": {"film": 0.46, "ceramic": 0.22}, "contact_angle_degrees": 96, "metal_surface_energy_J_per_m2": 1.03, "ceramic_surface_energy_mean_of_both_faces_J_per_m2": 0.93, "first_layer_above_highest_ceramic_atom_angstrom": 2.48, "first_layer_to_nearest_ceramic_atom": {"Al–Ca": {"least_angstrom": 3.0, "mean_angstrom": 3.16, "film_atoms": 14, "film_atoms_near_the_least": 14, "near_means_within_angstrom": 0.35}, "Al–O": {"least_angstrom": 1.94, "mean_angstrom": 3.07, "film_atoms": 14, "film_atoms_near_the_least": 5, "near_means_within_angstrom": 0.35}}, "in_the_top_angstrom_of_a_cell_of_the_bare_face": "1 Ca and 1 O", "area_angstrom2": 91.4, "film_principal_strains": [-0.0217, -0.0318], "angle_as_laid_between_film_shortest_in_plane_bond_and_face_shortest_repeat_degrees": 15.3, "k_mesh": [5, 2, 1], "electron_barrier_with_HSE06_edges_eV": 1.3, "ceramic_HSE06_gap_on_its_mesh_eV": 5.31, "barrier_range_over_the_middle_atoms_eV": 0.91, "barrier_definition": "The bulk's HSE06 conduction edge, lined up on the electrostatic potential at the slab's middle atoms, less the slab's r²SCAN+rVV10 Fermi level. The range is the span of those atoms' line-ups. That span is between single sites of a thin, relaxed slab, and isn't the mean's error. In 173 test designs the innermost atoms alone moved the mean by at most about 0.25 eV.", "bulk_HSE06_and_r2SCAN_edges_seconds_on_16_CPUs": 8, "structure_relaxed_by_PET_MAD": {"cell_angstrom": [[3.38, 3.38, 0.0], [-13.519, 13.519, 0.0], [0.0, 0.0, 28.291]], "elements": ["Ca", "Ca", "Ca", "Ca", "Ca", "Ca", "Ca", "Ca", "O", "O", "O", "O", "O", "O", "O", "O", "Ca", "Ca", "Ca", "Ca", "Ca", "Ca", "Ca", "Ca", "O", "O", "O", "O", "O", "O", "O", "O", "Ca", "Ca", "Ca", "Ca", "Ca", "Ca", "Ca", "Ca", "O", "O", "O", "O", "O", "O", "O", "O", "Ca", "Ca", "Ca", "Ca", "Ca", "Ca", "Ca", "Ca", "O", "O", "O", "O", "O", "O", "O", "O", "Al", "Al", "Al", "Al", "Al", "Al", "Al", "Al", "Al", "Al", "Al", "Al", "Al", "Al", "Al", "Al", "Al", "Al", "Al", "Al", "Al", "Al", "Al", "Al", "Al", "Al", "Al", "Al", "Al", "Al", "Al", "Al", "Al", "Al", "Al", "Al", "Al", "Al", "Al", "Al", "Al", "Al", "Al", "Al", "Al", "Al", "Al", "Al", "Al", "Al", "Al", "Al", "Al", "Al", "Al", "Al"], "positions_angstrom": [[-8.45, 11.829, 5.5], [-8.45, 15.208, 5.5], [-5.07, 8.449, 5.5], [-5.07, 11.829, 5.5], [-1.69, 5.069, 5.5], [-1.69, 8.449, 5.5], [-11.829, 15.208, 5.5], [1.69, 5.069, 5.5], [-10.139, 13.518, 5.522], [-10.139, 16.898, 5.522], [-6.76, 10.139, 5.522], [-6.76, 13.518, 5.522], [-3.38, 6.759, 5.522], [-3.38, 10.139, 5.522], [0.0, 3.379, 5.522], [-0.0, 6.759, 5.522], [-10.139, 10.139, 7.859], [-10.139, 13.519, 7.859], [-6.76, 6.76, 7.859], [-6.76, 10.139, 7.859], [-3.38, 3.38, 7.859], [-3.38, 6.76, 7.859], [0.0, 0.0, 7.859], [-0.0, 3.38, 7.859], [-8.45, 11.829, 7.859], [-11.829, 11.829, 7.859], [-5.07, 8.45, 7.859], [-8.45, 8.45, 7.859], [-1.69, 5.07, 7.859], [-5.07, 5.07, 7.859], [1.69, 1.69, 7.859], [-1.69, 1.69, 7.859], [-8.458, 11.838, 10.249], [-11.844, 11.843, 10.251], [-5.069, 8.451, 10.209], [-8.45, 8.451, 10.24], [-1.682, 5.062, 10.245], [-5.069, 5.07, 10.239], [1.688, 1.69, 10.229], [-1.678, 1.677, 10.252], [-10.144, 13.523, 10.327], [3.377, 3.38, 10.313], [-6.784, 10.165, 10.31], [-6.734, 13.494, 10.333], [-3.357, 6.737, 10.31], [-3.38, 10.141, 10.305], [0.001, 3.378, 10.327], [-0.029, 6.788, 10.331], [-10.226, 10.226, 12.69], [-10.144, 13.526, 12.771], [-6.756, 6.764, 12.732], [-6.67, 10.051, 12.659], [-3.298, 3.297, 12.692], [-3.468, 6.851, 12.66], [-13.523, 13.517, 12.74], [0.004, 3.377, 12.772], [-8.403, 11.78, 12.854], [-11.844, 11.842, 12.509], [-5.068, 8.452, 12.457], [-8.465, 8.464, 12.852], [-1.742, 5.119, 12.861], [-5.057, 5.058, 12.858], [-11.836, 15.205, 13.004], [-1.681, 1.679, 12.509], [-4.839, 14.98, 14.748], [-5.189, 11.954, 14.753], [-6.572, 16.682, 15.906], [-7.132, 13.879, 15.853], [-8.457, 18.586, 14.91], [-9.196, 15.933, 15.782], [-10.363, 20.476, 15.91], [-11.118, 17.861, 15.774], [-12.064, 22.202, 14.75], [-13.184, 19.93, 15.86], [-14.139, 24.27, 15.798], [-15.093, 21.862, 14.759], [-16.324, 26.452, 15.806], [-16.921, 23.659, 15.869], [-6.88, 12.427, 18.108], [-4.258, 13.182, 18.084], [-8.806, 14.398, 18.141], [-6.141, 15.105, 18.152], [-10.752, 16.316, 18.057], [-8.1, 17.059, 18.157], [-12.668, 18.26, 18.143], [-10.01, 18.967, 18.16], [-14.645, 20.186, 18.115], [-11.964, 20.928, 18.148], [-16.536, 22.099, 18.138], [-13.892, 22.807, 18.068], [-18.486, 24.054, 18.136], [-15.813, 24.774, 18.112], [-5.762, 13.593, 20.488], [-6.486, 10.937, 20.488], [-7.693, 15.524, 20.488], [-8.417, 12.868, 20.488], [-9.624, 17.455, 20.488], [-10.349, 14.8, 20.488], [-11.556, 19.387, 20.488], [-12.28, 16.731, 20.488], [-13.487, 21.318, 20.488], [-14.211, 18.662, 20.488], [-15.418, 23.249, 20.488], [-16.142, 20.594, 20.488], [-17.35, 25.181, 20.488], [-18.074, 22.525, 20.488], [-4.635, 14.719, 22.791], [-5.359, 12.064, 22.791], [-6.566, 16.651, 22.791], [-7.291, 13.995, 22.791], [-8.498, 18.582, 22.791], [-9.222, 15.926, 22.791], [-10.429, 20.513, 22.791], [-11.153, 17.858, 22.791], [-12.36, 22.445, 22.791], [-13.085, 19.789, 22.791], [-14.292, 24.376, 22.791], [-15.016, 21.72, 22.791], [-16.223, 26.307, 22.791], [-16.947, 23.652, 22.791]]}, "structure_relaxed_by_DFT": {"cell_angstrom": [[3.38, 3.38, 0.0], [-13.519, 13.519, 0.0], [0.0, 0.0, 28.291]], "elements": ["Ca", "Ca", "Ca", "Ca", "Ca", "Ca", "Ca", "Ca", "O", "O", "O", "O", "O", "O", "O", "O", "Ca", "Ca", "Ca", "Ca", "Ca", "Ca", "Ca", "Ca", "O", "O", "O", "O", "O", "O", "O", "O", "Ca", "Ca", "Ca", "Ca", "Ca", "Ca", "Ca", "Ca", "O", "O", "O", "O", "O", "O", "O", "O", "Ca", "Ca", "Ca", "Ca", "Ca", "Ca", "Ca", "Ca", "O", "O", "O", "O", "O", "O", "O", "O", "Al", "Al", "Al", "Al", "Al", "Al", "Al", "Al", "Al", "Al", "Al", "Al", "Al", "Al", "Al", "Al", "Al", "Al", "Al", "Al", "Al", "Al", "Al", "Al", "Al", "Al", "Al", "Al", "Al", "Al", "Al", "Al", "Al", "Al", "Al", "Al", "Al", "Al", "Al", "Al", "Al", "Al", "Al", "Al", "Al", "Al", "Al", "Al", "Al", "Al", "Al", "Al", "Al", "Al", "Al", "Al"], "positions_angstrom": [[-8.45, 11.829, 5.5], [-8.45, 15.208, 5.5], [-5.07, 8.449, 5.5], [-5.07, 11.829, 5.5], [-1.69, 5.069, 5.5], [-1.69, 8.449, 5.5], [-11.829, 15.208, 5.5], [1.69, 5.069, 5.5], [-10.139, 13.518, 5.522], [-10.139, 16.898, 5.522], [-6.76, 10.139, 5.522], [-6.76, 13.518, 5.522], [-3.38, 6.759, 5.522], [-3.38, 10.139, 5.522], [0.0, 3.379, 5.522], [0.0, 6.759, 5.522], [-10.139, 10.139, 7.859], [-10.139, 13.519, 7.859], [-6.76, 6.76, 7.859], [-6.76, 10.139, 7.859], [-3.38, 3.38, 7.859], [-3.38, 6.76, 7.859], [0.0, 0.0, 7.859], [0.0, 3.38, 7.859], [-8.45, 11.829, 7.859], [-11.829, 11.829, 7.859], [-5.07, 8.45, 7.859], [-8.45, 8.45, 7.859], [-1.69, 5.07, 7.859], [-5.07, 5.07, 7.859], [1.69, 1.69, 7.859], [-1.69, 1.69, 7.859], [-8.455, 11.84, 10.262], [-11.844, 11.848, 10.237], [-5.068, 8.454, 10.201], [-8.45, 8.455, 10.256], [-1.682, 5.067, 10.262], [-5.067, 5.072, 10.256], [1.69, 1.692, 10.252], [-1.674, 1.678, 10.237], [-10.142, 13.527, 10.286], [3.38, 3.383, 10.274], [-6.778, 10.163, 10.276], [-6.736, 13.501, 10.292], [-3.359, 6.744, 10.276], [-3.378, 10.144, 10.271], [0.005, 3.38, 10.286], [-0.021, 6.786, 10.293], [-10.228, 10.238, 12.657], [-10.139, 13.53, 12.737], [-6.756, 6.77, 12.712], [-6.666, 10.054, 12.63], [-3.287, 3.296, 12.658], [-3.471, 6.86, 12.63], [-13.52, 13.524, 12.72], [0.005, 3.386, 12.737], [-8.402, 11.793, 12.78], [-11.843, 11.85, 12.46], [-5.068, 8.457, 12.418], [-8.464, 8.475, 12.794], [-1.732, 5.123, 12.78], [-5.051, 5.062, 12.794], [-11.833, 15.212, 12.948], [-1.674, 1.682, 12.46], [-4.824, 14.972, 14.695], [-5.219, 11.98, 14.721], [-6.561, 16.688, 15.873], [-7.131, 13.895, 15.801], [-8.458, 18.59, 14.886], [-9.193, 15.944, 15.756], [-10.364, 20.492, 15.874], [-11.109, 17.863, 15.755], [-12.076, 22.223, 14.694], [-13.159, 19.922, 15.801], [-14.139, 24.264, 15.76], [-15.067, 21.829, 14.722], [-16.311, 26.434, 15.761], [-16.925, 23.648, 15.841], [-6.898, 12.402, 18.056], [-4.277, 13.15, 18.039], [-8.803, 14.387, 18.105], [-6.142, 15.095, 18.108], [-10.772, 16.292, 18.028], [-8.11, 17.043, 18.114], [-12.677, 18.262, 18.105], [-10.023, 18.955, 18.117], [-14.664, 20.168, 18.051], [-11.969, 20.924, 18.104], [-16.546, 22.088, 18.096], [-13.915, 22.788, 18.042], [-18.496, 24.04, 18.093], [-15.819, 24.765, 18.073], [-5.764, 13.579, 20.442], [-6.488, 10.924, 20.442], [-7.695, 15.51, 20.442], [-8.419, 12.855, 20.442], [-9.626, 17.442, 20.442], [-10.35, 14.786, 20.442], [-11.558, 19.373, 20.442], [-12.282, 16.718, 20.442], [-13.489, 21.304, 20.442], [-14.213, 18.649, 20.442], [-15.42, 23.236, 20.442], [-16.144, 20.58, 20.442], [-17.351, 25.167, 20.442], [-18.076, 22.512, 20.442], [-4.637, 14.706, 22.746], [-5.361, 12.05, 22.746], [-6.568, 16.637, 22.746], [-7.292, 13.982, 22.746], [-8.5, 18.568, 22.746], [-9.224, 15.913, 22.746], [-10.431, 20.5, 22.746], [-11.155, 17.844, 22.746], [-12.362, 22.431, 22.746], [-13.086, 19.775, 22.746], [-14.293, 24.362, 22.746], [-15.018, 21.707, 22.746], [-16.225, 26.294, 22.746], [-16.949, 23.638, 22.746]]}, "notes_on_the_results": {"warnings": ["The first layer has been pulled out of shape. For 4 of its 14 Al, the nearest atom of the film's other layers is 3.64 to 3.66 Å away, against 2.79 Å as it was laid. Parting the film just behind that layer wasn't calculated.", "The ceramic's top, from which the height is taken, is at its highest O, and 0.33 Å above the bare face's. Of the atoms in its outer 1 Å, 5 of 8 O have risen by 0.18 to 0.35 Å, 3 of 8 Ca have risen by 0.10 to 0.12 Å and 3 of 8 O have sunk by 0.14 to 0.18 Å. The rest have kept their heights within 0.1 Å.", "By PET-MAD's energies of known phases, these two would react, by 0.06 eV an atom. This is their contact before any new phase has grown."]}, "run_times": ["search of a film's placings with PET-MAD (120 atoms): 104 s on 16 vCPUs (AMD EPYC).", "r²SCAN+rVV10 relaxation of a slab, 5 runs (56 to 120 atoms): 81 to 1,064 s each on 16 vCPUs (Intel Xeon).", "r²SCAN+rVV10 levels of a slab (120 atoms): 123 s on 16 vCPUs (Intel Xeon)."]}